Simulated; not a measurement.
{"formula": "Sc3CrC4", "space_group": "Immm", "property": "electric field gradients and quadrupole couplings", "method": {"name": "r²SCAN", "program": "dft", "known_error": "In our tests on 74 crystals, none a known magnet or with a U, 83 quadrupole couplings lay typically 10% from the measured ones, but small ones can be far off, and in four salts with nearly degenerate d orbitals Fe's Mössbauer splittings were mostly 1.6 to 3 times too large."}, "notes": ["The gradients are for atoms at rest. Vzz is the tensor's principal value of largest size. A coupling is the size of eQVzz/h, for the isotope's tabulated quadrupole moment Q (Stone, IAEA, INDC(NDS)-0833, 2021). A site's number counts its element's sites in the structure's order.", "The gradients are those of the magnetic state, whose order, uneven filling of the orbitals or slight distortion can give a site a gradient or an asymmetry that the structure's symmetry forbids. Where it makes a site's atoms differ, the largest is given. An NQR line leaves out the hyperfine field of that order, which would split it.", "The remaining notes are on the crystal's structure and ground state.", "r²SCAN can give a metal moments that are too large, or that the real one lacks, and can choose the wrong order."], "caution": "Some of these results are doubtful; see the notes after them.", "values": {"sites": {"Sc1": {"Vzz_1e21_V_per_m2": -3.16, "asymmetry": 0.76, "Vzz_axis": "along b", "isotope": "45Sc", "quadrupole_coupling_size_MHz": 16.8, "highest_NQR_line_MHz": 3.38}, "Sc2": {"Vzz_1e21_V_per_m2": -2.19, "asymmetry": 0.87, "Vzz_axis": "along c", "isotope": "45Sc", "quadrupole_coupling_size_MHz": 11.6, "highest_NQR_line_MHz": 2.29}, "Cr": {"Vzz_1e21_V_per_m2": 4.67, "asymmetry": 0.34, "isotope": "53Cr", "quadrupole_coupling_size_MHz": 16.9, "highest_NQR_line_MHz": 8.63}, "C": {"Vzz_1e21_V_per_m2": 1.59, "asymmetry": 0.27}}}, "structure": {"cell": {"a": 3.408, "b": 4.453, "c": 12.168}, "sites": [["Sc", "2a", 0, 0, 0], ["Sc", "4j", 0.5, 0, 0.3089], ["Cr", "2c", 0.5, 0.5, 0], ["C", "8l", 0, 0.3366, 0.3741]], "relaxed_in": "r²SCAN", "starting_structure": "a calculated one, made by putting other elements into a structure from the Materials Project or the Crystallography Open Database and relaxing it with the learned potential PET-OMat"}, "ground_state": {"method": "r²SCAN", "program": "dft", "energy_above_hull_meV_per_atom": 0, "magnetic_order": "antiferromagnetic"}, "notes_on_the_results": {"notes": ["At Cr and C, a coarser mesh of k-points may change the gradient by up to a quarter, or by 0.04 × 10²¹ V/m² where it is small.", "Where the asymmetry is near 1, Vzz's sign and axis say little."]}, "run_times": {"this_property": ["r²SCAN single point with electric field gradients, 2 runs (16 atoms, spin-polarised): 31 s (576 k-points) and 68 s (1,080 k-points) on 16 vCPUs (AMD EPYC)."]}}